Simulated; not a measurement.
{"series": "Ions by the loss of C2H4 from M(acac)(C2H4), in the gas", "what_changes": "the central atom, M", "about": "These values are gathered from the members' own records, and the series may have further members that aren't given here. A pair of members is compared in the methods that have both. The methods disagree on it if two put it in opposite orders, each by more than any stated margin, and it's otherwise too close to tell if one is within that margin. Signs are counted likewise. A percentage is null where the mean size is within the margin. Agreement between methods doesn't show that they're right.", "quantities": [{"quantity": "the threshold at 0 K of dissociative ionisation, in eV", "methods_and_checks": ["A threshold is the least energy that an electron has to bring for the parts at rest, with no barrier or resonance calculated, and a negative one means that the step gives out energy. Single points in PySCF, in a triple-zeta basis with diffuse functions (quadruple zeta for CCSD(T)), on ωB97X-D3(BJ) structures, with a shared spin–orbit shift and, unless the value is vertical, zero-point energy. A member may never have been made. Each ion has the lowest form that any start reached. Other isomers weren't searched for, and may lie lower. The check that follows covers only the members that are marked as within it. On 16 measured thresholds of dissociative ionisation (of halomethanes, three hydrides and three carbonyls), ωB97M-V is off by a mean of 0.25 eV (2.1%), which passes the limit of 3% that was set beforehand, as do its trends."], "members": [{"member": "e⁻ + Co(acac)(C2H4) → Co(acac)⁺ + C2H4 + 2 e⁻", "note": "In the reference determinant of B2GP-PLYP-D3(BJ), Co(acac)(C2H4) is a mixture of spins (⟨S²⟩ is 2.52, against 2.00 for a pure triplet), which makes B2GP-PLYP-D3(BJ) less sure.", "ωB97M-V": 8.17, "PBE0-D3(BJ)": 8.24, "r²SCAN-D4": 8.63, "B2GP-PLYP-D3(BJ)": 7.92}, {"member": "e⁻ + Rh(acac)(C2H4) → Rh(acac)⁺ + C2H4 + 2 e⁻", "ωB97M-V": 8.72, "PBE0-D3(BJ)": 8.77, "r²SCAN-D4": 8.85, "B2GP-PLYP-D3(BJ)": 8.97}, {"member": "e⁻ + Ir(acac)(C2H4) → Ir(acac)⁺ + C2H4 + 2 e⁻", "ωB97M-V": 9.21, "PBE0-D3(BJ)": 9.37, "r²SCAN-D4": 9.46, "B2GP-PLYP-D3(BJ)": 9.52}, {"member": "e⁻ + Cu(acac)(C2H4) → Cu(acac)⁺ + C2H4 + 2 e⁻", "note": "The double hybrid lies 0.85 eV outside the other functionals' range for this value. Either side may be wrong, as where one determinant describes a species badly.", "ωB97M-V": 9.23, "PBE0-D3(BJ)": 9.14, "r²SCAN-D4": 9.27, "B2GP-PLYP-D3(BJ)": 10.12}], "agreement": {"margin": 0.05, "all methods": {"on_each_member's_sign": {"agree": 4, "disagree": 0}, "on_each_pair's_order": {"agree": 5, "disagree": 1}}, "PBE0-D3(BJ) against ωB97M-V": {"on_each_member's_sign": {"agree": 4, "disagree": 0}, "on_each_pair's_order": {"agree": 5, "disagree": 0, "too_close_to_tell": 1}, "mean_difference": 0.0475, "mean_absolute_difference_as_percent_of_the_mean_size": 1.0, "mean_absolute_difference_in_changes_between_members_as_percent_of_their_mean_size": 21.0}, "r²SCAN-D4 against ωB97M-V": {"on_each_member's_sign": {"agree": 4, "disagree": 0}, "on_each_pair's_order": {"agree": 5, "disagree": 0, "too_close_to_tell": 1}, "mean_difference": 0.22, "mean_absolute_difference_as_percent_of_the_mean_size": 2.5, "mean_absolute_difference_in_changes_between_members_as_percent_of_their_mean_size": 37.6}, "B2GP-PLYP-D3(BJ) against ωB97M-V": {"on_each_member's_sign": {"agree": 4, "disagree": 0}, "on_each_pair's_order": {"agree": 5, "disagree": 0, "too_close_to_tell": 1}, "mean_difference": 0.3, "mean_absolute_difference_as_percent_of_the_mean_size": 4.8, "mean_absolute_difference_in_changes_between_members_as_percent_of_their_mean_size": 94.8}}}, {"quantity": "the threshold at 0 K of dissociative attachment, with the electron on what remains, in eV", "methods_and_checks": ["A threshold is the least energy that an electron has to bring for the parts at rest, with no barrier or resonance calculated, and a negative one means that the step gives out energy. Single points in PySCF, in a triple-zeta basis with diffuse functions (quadruple zeta for CCSD(T)), on ωB97X-D3(BJ) structures, with a shared spin–orbit shift and, unless the value is vertical, zero-point energy. A member may never have been made. Each ion has the lowest form that any start reached. Other isomers weren't searched for, and may lie lower. Thresholds of attachment aren't checked against measurements."], "members": [{"member": "e⁻ + Co(acac)(C2H4) → Co(acac)⁻ + C2H4", "note": "In the reference determinant of B2GP-PLYP-D3(BJ), Co(acac)(C2H4) is a mixture of spins (⟨S²⟩ is 2.52, against 2.00 for a pure triplet), which makes B2GP-PLYP-D3(BJ) less sure.", "ωB97M-V": 1.24, "PBE0-D3(BJ)": 1.32, "r²SCAN-D4": 1.42, "B2GP-PLYP-D3(BJ)": 1.16}, {"member": "e⁻ + Rh(acac)(C2H4) → Rh(acac)⁻ + C2H4", "note": "The methods disagree on the spin of Rh(acac)⁻: the quartet is lower in B2GP-PLYP-D3(BJ), by up to 0.12 eV. The relaxed Rh(acac)⁻ is taken as the doublet in every method. In ωB97M-V, Rh(acac)⁻ is a mixture of spins (⟨S²⟩ is 1.20, against 0.75 for a pure doublet), and no energy is corrected for that.", "ωB97M-V": 1.2, "PBE0-D3(BJ)": 1.31, "r²SCAN-D4": 1.38, "B2GP-PLYP-D3(BJ)": 1.57}, {"member": "e⁻ + Ir(acac)(C2H4) → Ir(acac)⁻ + C2H4", "note": "The doublet of Ir(acac)⁻ lies too close to its quartet to be sure of its spin.", "ωB97M-V": 1.74, "PBE0-D3(BJ)": 1.93, "r²SCAN-D4": 1.87, "B2GP-PLYP-D3(BJ)": 1.95}, {"member": "e⁻ + Cu(acac)(C2H4) → Cu(acac)⁻ + C2H4", "ωB97M-V": 1.2, "PBE0-D3(BJ)": 1.25, "r²SCAN-D4": 1.5, "B2GP-PLYP-D3(BJ)": 1.44}], "agreement": {"margin": 0.05, "all methods": {"on_each_member's_sign": {"agree": 4, "disagree": 0}, "on_each_pair's_order": {"agree": 3, "disagree": 2, "too_close_to_tell": 1}}, "PBE0-D3(BJ) against ωB97M-V": {"on_each_member's_sign": {"agree": 4, "disagree": 0}, "on_each_pair's_order": {"agree": 3, "disagree": 0, "too_close_to_tell": 3}, "mean_difference": 0.108, "mean_absolute_difference_as_percent_of_the_mean_size": 8.0, "mean_absolute_difference_in_changes_between_members_as_percent_of_their_mean_size": 27.1}, "r²SCAN-D4 against ωB97M-V": {"on_each_member's_sign": {"agree": 4, "disagree": 0}, "on_each_pair's_order": {"agree": 3, "disagree": 0, "too_close_to_tell": 3}, "mean_difference": 0.198, "mean_absolute_difference_as_percent_of_the_mean_size": 14.7, "mean_absolute_difference_in_changes_between_members_as_percent_of_their_mean_size": 30.7}, "B2GP-PLYP-D3(BJ) against ωB97M-V": {"on_each_member's_sign": {"agree": 4, "disagree": 0}, "on_each_pair's_order": {"agree": 3, "disagree": 0, "too_close_to_tell": 3}, "mean_difference": 0.185, "mean_absolute_difference_as_percent_of_the_mean_size": 16.7, "mean_absolute_difference_in_changes_between_members_as_percent_of_their_mean_size": 83.1}}}]}